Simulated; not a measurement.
{"formula": "Ba3In2O4S2", "space_group": "I4/mmm", "property": "effective masses", "method": {"name": "r²SCAN without spin–orbit coupling or phonons, as the bare bands' conductivity masses, averaged over each edge's carriers at 300 K", "program": "The DFT code and BoltzTraP2 26.3.1"}, "notes": ["A carrier's mass is the harmonic mean over directions.", "The distance to the next band is the least at one k-point, among the states within 0.1 eV of the edge.", "Spin–orbit coupling on its heavy atoms can change the masses markedly.", "Values are capped at 50 mₑ. A heavier mass is only rough, and the interpolation's noise can make it far too light.", "The remaining notes are on the crystal's structure and ground state.", "The gap of an oxide of Zn, Cd, In or tetravalent Sn in r²SCAN is often half the real one."], "caution": "Some of these results are doubtful; see the notes after them.", "values": {"electron_mass_mₑ": 0.26, "electron_masses_by_direction_mₑ": {"in the ab plane": 0.26, "along c": 0.27}, "electron_density_of_states_mass_mₑ": 0.25, "effective_density_of_conduction_states_at_300_K_per_cm3": 3.1e+18, "conduction_bottom_at": "Γ", "distance_to_the_next_conduction_band_eV": 1.48, "hole_mass_mₑ": 0.98, "hole_masses_by_direction_mₑ": {"in the ab plane": 0.65, "along c": "over 50"}, "hole_density_of_states_mass_mₑ": 3.9, "effective_density_of_valence_states_at_300_K_per_cm3": 2e+20, "valence_top_at": "Γ", "distance_to_the_next_valence_band_eV": 0.0}, "structure": {"cell": {"a": 4.322, "c": 23.701}, "sites": [["Ba", "2a", 0, 0, 0], ["Ba", "4e", 0, 0, 0.1665], ["In", "4e", 0, 0, 0.4091], ["O", "8g", 0, 0.5, 0.0753], ["S", "4e", 0, 0, 0.3045]], "relaxed_in": "r²SCAN", "starting_structure": "a calculated one from the Alexandria database"}, "ground_state": {"method": "r²SCAN", "program": "dft", "energy_above_hull_meV_per_atom": 83, "magnetic_order": "none"}, "notes_on_the_results": {"notes": ["Holes, whose edge lies at Γ: 0.65 mₑ in the ab plane and over 280 along c, with a harmonic mean of 0.98. Their density-of-states mass, with all bands and valleys, is 3.93 mₑ. Two bands meet at the edge, to within 5 meV.", "The gap of these bands, 0.72 eV, is well under HSE06's with spin–orbit coupling, 1.23, so a light band's mass is probably too light."], "on_the_method": {"known_error": "These bands' gap is far from HSE06's, which our tests don't cover, and a light band's mass can then be off by a factor of two or more."}}, "run_times": {"this_property": ["r²SCAN single point with band energies, 2 runs (11 atoms, 100 k-points): 9 s (bands at 1 k-point) and 16 s (bands at 35 k-points) on 4 vCPUs (AMD EPYC).", "r²SCAN single point with band energies, 5 runs (11 atoms, 100 k-points): from 9 s (bands at 157 k-points) to 11 s (bands at 320 k-points) on 16 vCPUs (AMD EPYC), summing to 48 s.", "BoltzTraP2, band interpolation and Boltzmann transport (11 atoms, 5 bands, 660 irreducible k-points): 18 s on 4 vCPUs (Intel Xeon).", "Together these used 16 vCPU-minutes."]}}